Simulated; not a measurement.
{"formula": "Ra3Mo2O6N2", "space_group": "R-3m", "property": "spin–orbit splittings at the band edges", "method": {"name": "r²SCAN with spin–orbit coupling", "program": "dft", "known_error": "In our tests on 11 semiconductors with no atom heavier than tellurium, r²SCAN's split-off energies were typically 5% under the measured ones (in Carrier and Wei, arXiv:cond-mat/0403409), while its gaps are usually too narrow, and its spin splittings have had only one test against measurement (Sakano et al., arXiv:1205.3005)."}, "notes": ["The bands, and so the gap, were made self-consistent with spin–orbit coupling, with no atom moved.", "The crystal has an inversion, which with time reversal keeps every level twofold, so no band's spins are split.", "Coordinates of k are in the reciprocal axes of the conventional cell.", "The remaining notes are on the crystal's structure and ground state.", "Nearly all the compounds of Ra from which the hull is built are copies of like elements' compounds, so a missing competing phase is likelier than usual.", "In a wide-gap oxide of Ti, V, Nb, Ta, Mo or W, the gap in r²SCAN is typically 0 to 15% below the measured edge of absorption, by our tests."], "structure": {"cell": {"a": 6.094, "c": 22.019}, "sites": [["Ra", "3a", 0, 0, 0], ["Ra", "6c", 0, 0, 0.2032], ["Mo", "6c", 0, 0, 0.4076], ["O", "18h", 0.1638, 0.8362, 0.565], ["N", "6c", 0, 0, 0.3293]], "relaxed_in": "r²SCAN", "starting_structure": "a guess, made by putting other elements into another crystal's structure, with its cell estimated from like compounds, by learned potentials and a fit to DFT's volumes"}, "values": {"r²SCAN_gap_without_the_coupling_eV": 3.5, "r²SCAN_gap_with_the_coupling_eV": 3.49, "valence_top_at": "zone-boundary point k = (0, 0, 1.5)", "conduction_bottom_at": "zone-boundary point k = (0.5, 0, 0.5)", "valence_spin_splitting_meV": 0, "valence_spin_splitting_coefficient_α_eV_Å": 0, "conduction_spin_splitting_meV": 0, "conduction_spin_splitting_coefficient_α_eV_Å": 0}, "ground_state": {"method": "r²SCAN", "program": "dft", "energy_above_hull_meV_per_atom": 0, "magnetic_order": "none"}, "notes_on_the_results": {"notes": ["Without the coupling, neither edge is a threefold level that lies clear of the other bands, so no split-off energy is given."]}, "run_times": {"this_property": ["r²SCAN+SOC single point with band energies (13 atoms, 49 k-points, with a search for the band edges over many further k-points): 2.9 min on 16 vCPUs (Intel Xeon)."]}}